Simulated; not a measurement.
{"formula": "FeP4", "space_group": "C2/c", "property": "electric field gradients and quadrupole couplings", "method": {"name": "r²SCAN", "program": "dft", "known_error": "In our tests on 74 crystals, 83 quadrupole couplings of various elements lay typically 10% from the measured ones, and within 25% four times in five, though small ones can be far off."}, "notes": ["The gradients are for atoms at rest. Vzz is the tensor's principal value of largest size. A site's number counts its element's sites in the structure's order.", "The remaining notes are on the crystal's structure and ground state.", "A crystal with this formula and space group has been made, but this one began from another, predicted structure, and needn't have the same arrangement of atoms.", "r²SCAN puts the magnetic metals Cr, Fe and Co too low in energy beside many of their compounds, so one that has been made can seem unstable, most of all where that element is among its competing phases."], "structure": {"cell": {"a": 5.044, "b": 10.387, "c": 6.044, "beta": 113.4}, "sites": [["Fe", "4e", 0, 0.0869, 0.25], ["P", "8f", 0.2325, 0.2648, 0.8143], ["P", "8f", 0.2438, 0.4316, 0.3368]], "relaxed_in": "r²SCAN", "starting_structure": "a calculated one from the Alexandria database"}, "values": {"sites": {"Fe": {"Vzz_1e21_V_per_m2": 2.61, "asymmetry": 0.01, "Vzz_axis": "at 68° to its shortest bond (to P)"}, "P1": {"Vzz_1e21_V_per_m2": -5.99, "asymmetry": 0.11}, "P2": {"Vzz_1e21_V_per_m2": -8.67, "asymmetry": 0.61}}}, "ground_state": {"method": "r²SCAN", "program": "dft", "energy_above_hull_meV_per_atom": 14, "magnetic_order": "none"}, "notes_on_the_results": {"notes": ["By Löwdin's projections, Fe's d orbitals hold 7.12 electrons, and dxy + dx²−y² − (dxz + dyz)/2 − dz² is +0.04, with z along the axis of Vzz. These counts move charge from anions to cations, so they compare only between sites with like neighbours, and to about 0.03 electron. A positive imbalance makes Vzz more positive, but uneven p orbitals, which aren't counted, often outweigh it.", "The remaining notes are on the crystal's structure and ground state.", "The crystal lies 14 meV per atom above another structure of this formula, a measured one (COD 1539808) in space group C2/c too but with its atoms arranged differently.", "At its size, the gap in r²SCAN is typically 20 to 40% too narrow, by our tests, and can be under half the real one."]}, "run_times": {"this_property": ["r²SCAN single point with electric field gradients (10 atoms, 288 k-points): 27 s on 4 vCPUs (Intel Xeon).", "r²SCAN single point (10 atoms, 288 k-points): 18 s on 4 vCPUs (Intel Xeon).", "Together these used 3.0 vCPU-minutes."]}}